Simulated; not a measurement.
{"formula": "RbTl3Ce2Se6", "space_group": "C2/m", "property": "relaxed structure and formation energy", "method": {"name": "r²SCAN+rVV10", "program": "our DFT code", "known_error": "On compounds with a large volume per atom in our tests, it missed measured formation enthalpies by 0.06 eV per atom and volumes by 1.7% on average. Its competing phases and elements may have used any of our builds. Put on one zero, their energies agreed within 0.13 meV per atom in nine of ten, but about one magnetic run in fifty ended in another state."}, "notes": ["A learned potential took the relaxation's first steps, and DFT finished it. No distortion of lower symmetry was looked for, except any that an order of spins or orbitals brings, so the crystal may be unstable against one.", "The values with spin–orbit coupling rest on a further run, with no atom moved. All the others leave it out. In our tests on six compounds, our DFT code and VASP differed by 0.01 eV per atom on average in the coupling's effect on the formation energy.", "The hull is built from a list of measured and predicted phases of these elements, in the same method. Most of those were relaxed by a learned potential and then loosely by DFT, which in a few left the potential's cell as it was.", "Without spin–orbit coupling, which lowers free atoms of Tl, Pb, Bi and Po, the cohesive energy is too high.", "A label such as Tl1 counts that element's sites, in the structure's order.", "The formation energy is relative to bcc Rb, hcp Tl, fcc Ce and trigonal Se.", "Our list of phases has no other structure of this formula, so none was compared.", "r²SCAN leaves the 4f electron of trivalent Ce at the Fermi level, which can make an insulator a metal. A partly filled 4f shell has several states in r²SCAN, and a calculation can end in one that is up to 0.1 eV per atom above the lowest.", "Its two gaps alone don't show whether spin–orbit coupling has inverted the bands.", "With spin–orbit coupling a gap in r²SCAN+rVV10 is usually too narrow, unless the bands are inverted, so it needn't be nearer the real one than the gap without."], "caution": "Some of these results are doubtful; see the notes after them.", "structure": {"cell": {"a": 19.616, "b": 4.319, "c": 9.09, "beta": 102.64}, "sites": [["Rb", "2a", 0, 0, 0], ["Tl", "2c", 0, 0, 0.5], ["Tl", "4i", 0.3433, 0, 0.1717], ["Ce", "4i", 0.3278, 0, 0.6676], ["Se", "4i", 0.1758, 0, 0.5568], ["Se", "4i", 0.1823, 0, 0.1272], ["Se", "4i", 0.4675, 0, 0.7203]], "relaxed_in": "r²SCAN+rVV10", "before_relaxation": {"source": "a calculated one from the Alexandria database", "space_group": "C2/m", "cell": {"a": 20.122, "b": 4.373, "c": 9.238, "beta": 102.99}, "sites": [["Rb", "2a", 0, 0, 0], ["Tl", "2c", 0, 0, 0.5], ["Tl", "4i", 0.3376, 0, 0.1714], ["Ce", "4i", 0.3279, 0, 0.6646], ["Se", "4i", 0.178, 0, 0.557], ["Se", "4i", 0.1809, 0, 0.1323], ["Se", "4i", 0.4651, 0, 0.7181]]}}, "values": {"formation_energy_eV_per_atom": -1.27, "energy_above_hull_meV_per_atom": 64, "cohesive_energy_eV_per_atom": 4.0, "band_gap_eV": 0.3, "gap_is_direct": false, "least_direct_gap_eV": 0.36, "density_g_per_cm3": 6.42, "volume_Å3_per_atom": 31.31, "magnetic_order": "none", "formation_energy_with_spin_orbit_eV_per_atom": -1.24, "band_gap_with_spin_orbit_eV": 0.18, "least_direct_gap_with_spin_orbit_eV": 0.29, "dimensions_of_bonding": 3, "is_polar": false, "nearest_neighbours_Å": {"Ce–Se": 2.68, "Tl–Se": 3.09, "Rb–Se": 3.29}, "neighbours": {"Rb": "6 Se (4 at 3.29 and 2 at 3.51 Å) [RbSe₆ octahedron, angles 75 to 105°]", "Tl1": "6 Se (4 at 3.10 and 2 at 3.37 Å) [TlSe₆ octahedron, angles 76 to 104°]", "Tl2": "6 Se at 3.09 to 3.63 Å [TlSe₆ octahedron, uneven bonds, angles 78 to 100°]", "Ce": "6 Se at 2.68 to 2.96 Å [CeSe₆ octahedron, uneven bonds, angles 84 to 97°]", "Se1": "3 Ce (1 at 2.93 and 2 at 2.96 Å) and 3 Tl (2 at 3.36 and 1 at 3.37 Å)", "Se2": "2 Ce at 2.89 Å, 3 Tl (1 at 3.09 and 2 at 3.42 Å) and 1 Rb at 3.51 Å", "Se3": "1 Ce at 2.68 Å, 3 Tl (2 at 3.10 and 1 at 3.63 Å) and 2 Rb at 3.29 Å"}, "lowest_mixture_of_other_formulas": [{"formula": "Tl4CeSe4", "space_group": "C2/m", "share_of_atoms": 0.562, "formation_energy_eV_per_atom": -0.947, "structure_is_from": "Alexandria"}, {"formula": "RbCeSe2", "space_group": "R-3m", "share_of_atoms": 0.25, "formation_energy_eV_per_atom": -2.017, "structure_is_from": "the Materials Project"}, {"formula": "RbCe2Se6", "space_group": "Immm", "share_of_atoms": 0.188, "formation_energy_eV_per_atom": -1.583, "structure_is_by_analogy": true}], "energy_above_that_mixture_meV_per_atom": 64}, "notes_on_the_results": {"notes": ["With a gap as narrow as this crystal's, r²SCAN+rVV10 can put the wrong valley lowest, as it does in Ge.", "Through its 6 Se, Tl1 shares edges with 6 Tl and 4 Ce, and corners with 2 Ce. Through its 6 Se, Tl2 shares edges with 6 Tl and 4 Ce, and corners with 5 Ce. Through its 6 Se, Ce shares edges with 6 Tl and 4 Ce, and corners with 6 Tl. That count leaves out Rb.", "No lower state came from starting with parallel or opposed spins.", "The band gap is indirect, from the zone-boundary point k = (0, 0, 0.5) to the zone-boundary point k = (0.5, 0.5, 0). The least direct gap lies at the zone-boundary point k = (0, 0, 0.5). Here k is in the reciprocal axes of the conventional cell.", "In r²SCAN+rVV10, a gap as narrow as this crystal's is often half the real one, or less.", "Its Ce comes out tetravalent, with no moment, which is doubtful in a compound without N, O, F or Cl: in our tests Ce was trivalent in all 30 such compounds that had a gap and a measured structure, though most of their formulas ask for that. So the real crystal, if it exists, may have moments on Ce, and then a narrower gap or none, whatever the method's usual error."]}, "run_times": {"relaxation_and_ground_state": ["The learned potential PET-MAD, first guess at the structure, which DFT may not use (12 atoms): 14 s on 4 vCPUs (AMD EPYC).", "Our DFT code, r²SCAN+rVV10 single point, 7 runs (12 atoms): from 12 s (36 k-points, light settings) to 34 s (36 k-points, spin-polarised, light settings) on 4 vCPUs (Intel Xeon), summing to 2.3 min.", "Our DFT code, r²SCAN+rVV10 single point, 6 runs: from 10 s (24 atoms, 18 k-points, spin-polarised, light settings) to 24 s (24 atoms, 24 k-points, spin-polarised, light settings) on 16 vCPUs (Intel Xeon), summing to 1.9 min.", "Our DFT code, r²SCAN+rVV10 relaxation, 2 runs (12 atoms): 16 s (108 k-points, 2 steps) and 21 s (60 k-points, 7 steps) on 16 vCPUs (Intel Xeon).", "Our DFT code, r²SCAN+rVV10 single point with band energies, 2 runs (12 atoms, 80 k-points): 22 s (bands at 131 k-points) and 24 s (bands at 37 k-points) on 16 vCPUs (Intel Xeon).", "Our DFT code, r²SCAN+rVV10+SOC single point with band energies, 2 runs (12 atoms, 36 k-points): 29 s (with a search for the band edges over many further k-points) and 32 s (bands at 12 k-points) on 16 vCPUs (Intel Xeon).", "Together these used 78 vCPU-minutes."]}}